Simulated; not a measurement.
{"title": "Co-reactant's ligand exchange, on hydroxylated monoclinic HfO₂(001), with 7.6 bridging OH per nm²: first TaCl₅ binds at O–H and loses Cl as HCl; and in this step H₂O replaces the grafted group's Cl with OH, releasing HCl", "sort": "co-reactant's ligand exchange", "process": "Steps of this sort occur in a co-reactant's half-cycle of atomic layer deposition. These molecules and this surface are one of many combinations that were calculated for comparison, and need not be a working process.", "equation": "O–TaCl₄* + H₂O → O–TaCl₃(OH)* + HCl", "notation": "A star marks what is bound to the surface. The atoms before a grafted atom count the surface's hydrogens that its ligands have taken, and it may be bonded to more.", "surface": "hydroxylated monoclinic HfO₂(001), with 7.6 bridging OH per nm², carrying the product of O–H* + TaCl₅ → O–TaCl₄* + HCl. Its Ta atom is bonded to two O of the face's own", "molecules": ["TaCl₅, tantalum pentachloride", "H₂O, water", "HCl, hydrogen chloride"], "series": [{"series": "on several surfaces: first TaCl₅ binds at X–H and loses Cl as HCl; and in this step H₂O replaces the grafted group's Cl with OH, releasing HCl", "what_changes": "the surface", "here": "hydroxylated monoclinic HfO₂(001), with 7.6 bridging OH per nm²"}, {"series": "on hydroxylated monoclinic HfO₂(001), with 7.6 bridging OH per nm²: first TaL₅ binds at O–H and loses L as HL; and in this step H₂O replaces the grafted group's L with OH, releasing HL", "what_changes": "the ligand L", "here": "Cl"}], "method": {"slab": "The slab was cut from the bulk crystal, with 4 trilayers, of which the lowest is held. Water was split on it, at places that were sought with the learned potential PET-MAD and ranked in r²SCAN+rVV10. Its back has the same ending, which is held too. The cell has r²SCAN+rVV10's own lattice constants. For this record DFT relaxed all but the 36 held atoms of the slab's 124 (Hf₃₂TaH₁₅O₇₂Cl₄), in a periodic cell of 10.18 by 10.37 Å at 90° (1.06 nm²) that is 30 Å high. Any DFT that went into making the slab beforehand, as for its lattice constants, was done in our DFT code, another plane-wave PAW code.", "dft": "Plane-wave PAW DFT in VASP 6.6.1, with a cutoff of 500 eV, the Γ point alone, Gaussian smearing of 0.01 eV and a dipole correction. Each gas is one molecule in a box, at the same cutoff. The PAW datasets are VASP's Cl_h, H_GW, Hf_sv_GW, O_GW_new and Ta_sv_GW, whose projectors are applied in real space on slabs. Structures were converged on r²SCAN+rVV10's own forces, to 0.03 eV/Å unless a doubt says otherwise, by our optimiser, in which a learned potential only chooses the next point. Each energy is then a single point from a fresh start, with its total moment held at a whole number. Where a closed shell on a slab had orbitals that polarise easily, or a narrow gap, a start with opposed moments was tried too, and a triplet if that won, if the gap was narrow or, in r²SCAN+rVV10, if one atom had filled and empty levels close together. A molecule with a small gap was tried at other total moments. Other methods began from r²SCAN+rVV10's moments, and on a slab kept an open shell's total. The lowest state is given, and that search can miss a lower one. The values in HSE06-D3(BJ), rev-vdW-DF2 and RPBE are such single points on r²SCAN+rVV10's structures, and not those methods' own minima or saddles. RPBE has no dispersion term, so can put a state that dispersion binds, as it does a large adsorbed molecule, far too high. Short launches in RPBE start each run, seed its spins, and print the charges of r²SCAN+rVV10's orbitals, which they then hold still. Their energies and forces, of which VASP can warn, aren't used.", "search": "Paths were searched with the potential PET-MAD (PET-MAD-S 1.6, learned from r²SCAN without spin), with D3(BJ) added. From 11 choices of reacting atoms it relaxed 224 poses with the bonds half made, tried to climb from 35 of them to saddles, and drove the bonds from 20 other starts, and found 15 paths, repeats included. The choices were of these sorts: at the grafted Ta, with the molecule's hydrogen going straight to the Cl; at the grafted Ta, with the molecule's proton passed on by an OH bonded to two Hf. A second learned potential made 176 further searches for saddles and relaxed 200 poses of the adsorbed gas. 5 of the lowest paths were then tried in DFT. The record gives one that runs downhill from the gas if there is one, and otherwise the lowest, preferring those without side reactions. Each saddle has a negative curvature in DFT, and was followed down on both sides. A lower path, or another reaction altogether, may exist. Any barrier between the gas and the path's start wasn't searched for in DFT.", "zero_point_terms": "They are harmonic, from the vibrations of 10 atoms at and around the reacting bonds, with all the others held. Each is for r²SCAN+rVV10's own states, and needn't suit a method whose value is between others. DFT's are from central differences of 0.03 Å, which soften the turning of an X–H, so that a free H₂'s or HF's reads up to about 200i cm⁻¹. "}, "known_errors": ["This sort of step missed our check against measurements. Against 4 measured apparent activation energies, of silanes with silica's OH and of water with Al–CH₃, with zero-point terms added, r²SCAN+rVV10 was off by 0.27 eV on average (31% of their mean size), and too low in 2. On the same structures the error was 0.26 eV (30%) in HSE06-D3(BJ), 0.28 eV (33%) in rev-vdW-DF2, 0.48 eV (56%) in RPBE. Of 5 differences over 0.3 eV between those cases, r²SCAN+rVV10 had the right sign in 3, and was off by 0.45 eV (55%) on average. One reference was measured in supercritical CO₂, and one is our slope through two measured rates. No barrier of a metal precursor, or on a nitride, was checked. As a rough test of energies, one molecule's ligand exchanges in r²SCAN+rVV10 released this share of a whole cycle's measured heat, which includes the film's condensation: 72% for Al₂O₃. These checks, and any counts of repeated searches, are from calculations in our DFT code, another code. On our DFT code's structures for 81 cases, VASP's barriers and energies differed from that code's by a mean 0.016 eV in r²SCAN+rVV10 (1.4% of their mean size), by 0.009 eV or less in HSE06-D3(BJ) and RPBE (under 1%), and by 0.031 eV in rev-vdW-DF2 (3%). In the 38 quickest of 64 cases that were repeated whole, r²SCAN+rVV10's values differed by a median 0.013 eV (1%). But three of those searches ended with another path or site, and had values up to fourfold, or 1.5 eV, apart.", "In 97 random steps of this kind, searched with one potential, a second search with twice the tries found a path more than 0.1 eV lower, or one with no barrier, in 16, where barriers averaged 0.9 eV. Three slower ones hadn't ended, and neither search can find a mechanism that wasn't among its routes.", "In our DFT code, a finer k-mesh moved barriers and reaction energies by under 0.01 eV on average (under 1%), and by 0.17 eV at most.", "Energies are electronic ones, extrapolated to no smearing, with no zero-point, thermal or entropy terms and no spin–orbit coupling. They hold for this slab and coverage, and the slab's size wasn't varied for this case."], "doubts": ["Some of these results are doubtful; see the notes after them."], "reacting_bonds": {"site_and_mechanism": "at the grafted Ta, with the molecule's hydrogen going straight to the Cl", "bonds_to_form": ["H126–Cl121", "Ta120–O125"], "bonds_to_break": ["O125–H126"], "bonds_free_to_break_or_stay": ["Ta120–Cl121"]}, "outcome": "Three saddles were found on the path. The path's largest rise is from the adsorbed complex to the products apart.", "values": [{"quantity": "barrier", "definition": "The energy of saddle 1 less that of the adsorbed complex. It's the path's largest rise from a minimum to a later saddle. The path itself starts 1.13 eV above the latter, and no barrier between those two was calculated.", "eV": {"r²SCAN+rVV10": 1.25, "HSE06-D3(BJ)": 1.17, "rev-vdW-DF2": 1.13, "RPBE": 0.77}, "agreement": "The slab's 3 methods with dispersion span 0.12 eV, or 10% of r²SCAN+rVV10's value.", "zero_point_term_to_add_eV": {"r²SCAN+rVV10": -0.05}}, {"quantity": "saddle's energy from the gas", "definition": "The energy of saddle 1 less that of the reactants apart. It's negative where the saddle lies below the gas's level.", "eV": {"r²SCAN+rVV10": -0.01, "HSE06-D3(BJ)": 0.03, "rev-vdW-DF2": 0.05, "RPBE": 0.26}, "agreement": "The slab's 3 methods with dispersion lie on both sides of zero, and span 0.06 eV.", "zero_point_term_to_add_eV": {"r²SCAN+rVV10": 0.05}}, {"quantity": "reverse barrier, out of an earlier well", "definition": "The energy of saddle 1 less that of intermediate 2. It's the largest such rise on the way back from the path's end. Intermediate 2 comes before the step's own change is complete, and from the path's end back to it the largest rise is only 0.01 eV in r²SCAN+rVV10.", "eV": {"r²SCAN+rVV10": 0.45, "HSE06-D3(BJ)": 0.42, "rev-vdW-DF2": 0.42, "RPBE": 0.32}, "agreement": "The slab's 3 methods with dispersion span 0.03 eV, or 7% of r²SCAN+rVV10's value.", "zero_point_term_to_add_eV": {"r²SCAN+rVV10": -0.02}}, {"quantity": "largest rise", "definition": "Each method's own largest rise from one state to a later one, between the reactants and the products, among the states that it calculated. In r²SCAN+rVV10 it's from the adsorbed complex to the products apart.", "eV": {"r²SCAN+rVV10": 1.48, "HSE06-D3(BJ)": 1.46, "rev-vdW-DF2": 1.32, "RPBE": 0.77}, "agreement": "The slab's 3 methods with dispersion span 0.16 eV, or 11% of r²SCAN+rVV10's value.", "zero_point_term_to_add_eV": {"r²SCAN+rVV10": -0.18}}, {"quantity": "adsorption energy", "definition": "The energy of the adsorbed complex less that of the reactants apart. It's negative where the gas binds, before it reacts. Only places near the reacting sites were searched.", "eV": {"r²SCAN+rVV10": -1.26, "HSE06-D3(BJ)": -1.14, "rev-vdW-DF2": -1.09, "RPBE": -0.51}, "agreement": "The slab's 3 methods with dispersion agree on the sign, and span 0.17 eV, or 13% of r²SCAN+rVV10's value. RPBE, without dispersion, has the same sign as r²SCAN+rVV10.", "zero_point_term_to_add_eV": {"r²SCAN+rVV10": 0.11}}, {"quantity": "reaction energy", "definition": "The energy of the products apart less that of the reactants apart. It's negative where the step releases energy. The surface after was relaxed from this path's end, and may not be in its lowest form.", "eV": {"r²SCAN+rVV10": 0.23, "HSE06-D3(BJ)": 0.32, "rev-vdW-DF2": 0.24, "RPBE": 0.21}, "agreement": "The slab's 3 methods with dispersion agree on the sign, and span 0.09 eV, or 39% of r²SCAN+rVV10's value. RPBE, without dispersion, has the same sign as r²SCAN+rVV10.", "zero_point_term_to_add_eV": {"r²SCAN+rVV10": -0.07}}, {"quantity": "reaction energy to the lowest product found", "definition": "The same equation's energy, to the lowest product of a separate search over sites and conformers, which a learned potential proposed and DFT relaxed. No path to that product was calculated. This case's series take this value. Its route or site, before it relaxed: at the grafted Ta, with the molecule's hydrogen going straight to the Cl. In it Hf100 is bonded to O89, O104, O87, O115, O105, O125 and O82; Ta120 is bonded to O112, O105, O125, Cl124, Cl123 and Cl121; O125 is bonded to H127, Ta120 and Hf100.", "eV": {"r²SCAN+rVV10": -0.29, "HSE06-D3(BJ)": -0.16, "rev-vdW-DF2": -0.25, "RPBE": -0.3}, "agreement": "The slab's 3 methods with dispersion agree on the sign, and span 0.13 eV, or 45% of r²SCAN+rVV10's value. RPBE, without dispersion, has the same sign as r²SCAN+rVV10."}, {"quantity": "reaction energy before anything leaves, with further reactions", "definition": "The energy of the path's end less that of the reactants apart. It isn't that of the equation as written, since other bonds have changed too (in the path's end, Cl121–H126 parted).", "eV": null, "withheld_because": ["The path's end isn't the equation's product, since O125–H126 formed again as it relaxed."]}, {"quantity": "desorption energy of what leaves, with further reactions", "definition": "The energy of the products apart less that of the path's end. It includes the surface's relaxation afterwards, and no barrier to it was searched for. It isn't that of the equation as written, since other bonds have changed too (in the path's end, Cl121–H126 parted).", "eV": null, "withheld_because": ["The path's end isn't the equation's product, since O125–H126 formed again as it relaxed."]}], "rate_constants": {"about": "log₁₀ of rates in s⁻¹ over one saddle at one site, by harmonic transition-state theory. Each takes its method's energies, and r²SCAN+rVV10's quantum vibrations of the atoms that the zero-point terms cover, with those under 50 cm⁻¹ raised to that. The spread is that of the methods with dispersion. It isn't the whole error, since tunnelling, other paths, anharmonic motion and the other atoms' entropy are left out. None is given where a barrier is too low for the theory, or from a molecule that the method binds by under 3kT. They haven't been checked against measurements, and aren't rates of growth or etching.", "tables": [{"of": "From the gas over saddle 1. It's for a free site and an ideal gas at 1 Torr, and holds while adsorbed molecules mostly desorb again. None is given where they would mostly fill the site. The products lie above this saddle, so the whole step can be far slower.", "rates": [{"celsius": 300, "log10_per_second": {"r²SCAN+rVV10": 3.1, "HSE06-D3(BJ)": 2.9, "rev-vdW-DF2": 2.7, "RPBE": 0.8}, "spread_in_decades": 0.4}, {"celsius": 400, "log10_per_second": {"r²SCAN+rVV10": 3.3, "HSE06-D3(BJ)": 3.0, "rev-vdW-DF2": 2.9, "RPBE": 1.3}, "spread_in_decades": 0.4}]}, {"of": "From the adsorbed complex over saddle 1. The molecule can desorb instead, so this doesn't rank gases by how readily they react. The products lie above this saddle, so the whole step can be far slower.", "rates": [{"celsius": 100, "log10_per_second": {"r²SCAN+rVV10": -2.4, "HSE06-D3(BJ)": -1.3, "rev-vdW-DF2": -0.8, "RPBE": 4.1}, "spread_in_decades": 1.6}, {"celsius": 200, "log10_per_second": {"r²SCAN+rVV10": 1.2, "HSE06-D3(BJ)": 2.0, "rev-vdW-DF2": 2.4, "RPBE": 6.3}, "spread_in_decades": 1.2}, {"celsius": 300, "log10_per_second": {"r²SCAN+rVV10": 3.5, "HSE06-D3(BJ)": 4.2, "rev-vdW-DF2": 4.5, "RPBE": 7.7}, "spread_in_decades": 1.0}, {"celsius": 400, "log10_per_second": {"r²SCAN+rVV10": 5.1, "HSE06-D3(BJ)": 5.7, "rev-vdW-DF2": 6.0, "RPBE": 8.7}, "spread_in_decades": 0.9}]}, {"of": "Backwards from intermediate 2 over saddle 1.", "rates": [{"celsius": 100, "log10_per_second": {"r²SCAN+rVV10": 7.7, "HSE06-D3(BJ)": 8.0, "rev-vdW-DF2": 8.0, "RPBE": 9.4}, "spread_in_decades": 0.3}, {"celsius": 200, "log10_per_second": {"r²SCAN+rVV10": 9.0, "HSE06-D3(BJ)": 9.3, "rev-vdW-DF2": 9.3, "RPBE": null}, "spread_in_decades": 0.3}, {"celsius": 300, "log10_per_second": {"r²SCAN+rVV10": 10.0, "HSE06-D3(BJ)": 10.2, "rev-vdW-DF2": 10.2, "RPBE": null}, "spread_in_decades": 0.2}, {"celsius": 400, "log10_per_second": {"r²SCAN+rVV10": 10.6, "HSE06-D3(BJ)": 10.8, "rev-vdW-DF2": 10.8, "RPBE": null}, "spread_in_decades": 0.2}]}]}, "notes": ["HSE06-D3(BJ)'s exact exchange is on VASP's coarser grid (PRECFOCK = Fast). "], "states": {"about": "All of these are r²SCAN+rVV10's, unless a key names another method. An atom's number is its place in the cell, and a bonded neighbour is any atom within about 1.3 times the sum of the covalent radii, which at a saddle can be a mere contact. Energies count from the surface before the step, with any arriving gas far away. An imaginary wavenumber is from DFT's curvature along a direction that the optimiser's model gave, so its size is roughly a lower limit. Stiff vibrations are the harmonic ones above 1300 cm⁻¹, of the atoms around the reacting bonds alone. A slab's gap and edges are those of the whole thin slab at its k-points, surface states and underside included, so they aren't the material's own. Where a molecule has no bound empty level, its LUMO is a state of its box. The dipole is the whole cell's, and is positive where its positive end is on top. Bader's charges are from VASP's smooth valence density, in basins that critic2 found, and in tests lay up to 0.23 e from those of our DFT code (about 6% of Si's, and 10% of H's). ", "in_order": [{"state": "the surface before the step", "is": "a minimum", "lengths_Å": {"Ta120–Cl121": 2.4}, "bonded_neighbours_Å": {"Ta120": "O112 1.91, O105 2.02, Cl124 2.30, Cl123 2.33, Cl121 2.40, Cl122 2.46", "Cl121": "Ta120 2.40"}, "bader_charges_e": {"Ta120": 2.7, "Cl121": -0.62}, "gap_eV": {"r²SCAN+rVV10": 3.57, "HSE06-D3(BJ)": 4.5}, "band_edges_from_the_vacuum_eV": {"r²SCAN+rVV10": {"highest_filled": -7.82, "lowest_empty": -4.25}, "HSE06-D3(BJ)": {"highest_filled": -8.46, "lowest_empty": -3.95}}, "dipole_e_Å": -0.58}, {"state": "the arriving gas", "is": "a molecule of H₂O", "lengths_Å": {"O125–H126": 0.96}, "stiff_vibrations_per_cm": [1629, 3778, 3882], "bonded_neighbours_Å": {"O125": "H126 0.96, H127 0.96", "H126": "O125 0.96"}, "bader_charges_e": {"O125": -1.25, "H126": 0.62}, "homo_lumo_gap_eV": {"r²SCAN+rVV10": 7.19, "HSE06-D3(BJ)": 7.95}}, {"state": "the adsorbed complex", "is": "a minimum off the path, the lowest that was found with the gas whole, which may lie at another site", "energy_eV": -1.26, "lengths_Å": {"O125–H126": 0.98, "O125–Hf97": 2.28, "H127–Hf97": 2.61}, "stiff_vibrations_per_cm": [1618, 3553, 3670], "bonded_neighbours_Å": {"Hf97": "O108 2.01, O91 2.03, O85 2.11, O102 2.15, O84 2.26, O125 2.28, O112 2.29", "O125": "H127 0.97, H126 0.98, Hf97 2.28", "H126": "O125 0.98", "H127": "O125 0.97"}, "bader_charges_e": {"Hf97": 2.65, "O125": -1.29, "H126": 0.67, "H127": 0.66, "sum over the atoms from the gas": 0.04}, "gap_eV": {"r²SCAN+rVV10": 3.49, "HSE06-D3(BJ)": 4.46}, "dipole_e_Å": -0.41, "other_bonds_since_the_reactants": "Hf97–O125 formed"}, {"state": "the path's start", "is": "a minimum", "energy_eV": -0.13, "lengths_Å": {"H126–Cl121": 2.5, "Ta120–O125": 4.15, "O125–H126": 0.96, "Ta120–Cl121": 2.43}}, {"state": "saddle 1", "is": "a saddle", "energy_eV": -0.01, "lengths_Å": {"H126–Cl121": 2.58, "Ta120–O125": 3.26, "O125–H126": 0.96, "Ta120–Cl121": 2.47}, "angles_deg": {"O125–H126–Cl121": 108, "Ta120–Cl121–H126": 86, "H126–O125–Ta120": 93, "Cl121–Ta120–O125": 62}, "stiff_vibrations_per_cm": [1607, 3747, 3856], "bonded_neighbours_Å": {"Ta120": "O112 1.90, O105 2.03, Cl124 2.32, Cl123 2.33, Cl122 2.46, Cl121 2.47", "Cl121": "Ta120 2.47", "O125": "H127 0.96, H126 0.96", "H126": "O125 0.96"}, "bader_charges_e": {"Ta120": 2.69, "Cl121": -0.65, "O125": -1.24, "H126": 0.62}, "gap_eV": {"r²SCAN+rVV10": 3.59, "HSE06-D3(BJ)": 4.54}, "dipole_e_Å": -0.37}, {"state": "intermediate 1", "is": "a minimum", "energy_eV": -0.43, "lengths_Å": {"H126–Cl121": 2.31, "Ta120–O125": 2.28, "O125–H126": 0.97, "Ta120–Cl121": 2.61}}, {"state": "saddle 2", "is": "a saddle", "energy_eV": -0.3, "lengths_Å": {"H126–Cl121": 1.97, "Ta120–O125": 2.24, "O125–H126": 1.0, "Ta120–Cl121": 3.31}, "angles_deg": {"O125–H126–Cl121": 146, "Ta120–Cl121–H126": 53, "H126–O125–Ta120": 102, "Cl121–Ta120–O125": 58}, "stiff_vibrations_per_cm": [1538, 3067, 3778], "bonded_neighbours_Å": {"Ta120": "O112 1.88, O105 1.96, O125 2.24, Cl123 2.32, Cl124 2.36, Cl122 2.42", "Cl121": "none", "O125": "H127 0.96, H126 1.00, Ta120 2.24", "H126": "O125 1.00"}, "bader_charges_e": {"Ta120": 2.73, "Cl121": -0.73, "O125": -1.28, "H126": 0.66}, "gap_eV": {"r²SCAN+rVV10": 3.33, "HSE06-D3(BJ)": 4.22}, "dipole_e_Å": -0.24}, {"state": "intermediate 2", "is": "a minimum", "energy_eV": -0.45, "lengths_Å": {"H126–Cl121": 1.83, "Ta120–O125": 2.2, "O125–H126": 1.04, "Ta120–Cl121": 4.43}, "stiff_vibrations_per_cm": [1608, 2507, 3746], "bonded_neighbours_Å": {"Ta120": "O112 1.86, O105 1.96, O125 2.20, Cl124 2.31, Cl123 2.34, Cl122 2.44", "Cl121": "none", "O125": "H127 0.97, H126 1.04, Ta120 2.20", "H126": "O125 1.04"}, "bader_charges_e": {"Ta120": 2.75, "Cl121": -0.72, "O125": -1.31, "H126": 0.65}, "gap_eV": {"r²SCAN+rVV10": 3.38, "HSE06-D3(BJ)": 4.26}, "dipole_e_Å": -0.4}, {"state": "saddle 3", "is": "a saddle", "energy_eV": -0.32, "lengths_Å": {"H126–Cl121": 1.66, "Ta120–O125": 2.11, "O125–H126": 1.11, "Ta120–Cl121": 4.45}, "angles_deg": {"O125–H126–Cl121": 171, "Ta120–Cl121–H126": 20, "H126–O125–Ta120": 130, "Cl121–Ta120–O125": 28}, "stiff_vibrations_per_cm": [1432, 1633, 3760], "bonded_neighbours_Å": {"Ta120": "O112 1.88, O105 1.99, O125 2.11, Cl124 2.31, Cl123 2.35, Cl122 2.44", "Cl121": "H126 1.66", "O125": "H127 0.97, H126 1.11, Ta120 2.11", "H126": "O125 1.11, Cl121 1.66"}, "bader_charges_e": {"Ta120": 2.75, "Cl121": -0.68, "O125": -1.3, "H126": 0.61}, "gap_eV": {"r²SCAN+rVV10": 2.94, "HSE06-D3(BJ)": 3.84}, "dipole_e_Å": -0.57}, {"state": "the path's end", "is": "a minimum", "lengths_Å": {"H126–Cl121": 1.63, "Ta120–O125": 2.1, "O125–H126": 1.13, "Ta120–Cl121": 4.47}, "stiff_vibrations_per_cm": [1317, 1525, 3774], "bonded_neighbours_Å": {"Ta120": "O112 1.88, O105 2.00, O125 2.10, Cl124 2.30, Cl123 2.35, Cl122 2.43", "Cl121": "H126 1.63", "O125": "H127 0.96, H126 1.13, Ta120 2.10", "H126": "O125 1.13, Cl121 1.63"}, "bader_charges_e": {"Ta120": 2.76, "Cl121": -0.67, "O125": -1.28, "H126": 0.59}, "gap_eV": {"r²SCAN+rVV10": 2.84, "HSE06-D3(BJ)": 3.75}, "dipole_e_Å": -0.61}, {"state": "the surface after the step", "is": "a minimum", "lengths_Å": {"Ta120–O125": 1.92}, "stiff_vibrations_per_cm": [3839], "bonded_neighbours_Å": {"Ta120": "O125 1.92, O112 1.96, O105 2.02, Cl124 2.32, Cl123 2.38, Cl122 2.45", "O125": "H127 0.96, Ta120 1.92"}, "bader_charges_e": {"Ta120": 2.78, "O125": -1.2}, "gap_eV": {"r²SCAN+rVV10": 3.75, "HSE06-D3(BJ)": 4.82}, "band_edges_from_the_vacuum_eV": {"r²SCAN+rVV10": {"highest_filled": -7.5, "lowest_empty": -3.75}, "HSE06-D3(BJ)": {"highest_filled": -8.27, "lowest_empty": -3.45}}, "dipole_e_Å": -0.29}, {"state": "the leaving gas", "is": "a molecule of HCl", "lengths_Å": {"H126–Cl121": 1.28}, "stiff_vibrations_per_cm": [2973], "bonded_neighbours_Å": {"Cl121": "H126 1.28", "H126": "Cl121 1.28"}, "bader_charges_e": {"Cl121": -0.28, "H126": 0.28}, "homo_lumo_gap_eV": {"r²SCAN+rVV10": 7.8, "HSE06-D3(BJ)": 8.31}}]}, "structures": {"about": "Positions in Å of the reacting groups and the atoms that hold them, with the vacuum along +z. The slab is periodic in its plane, so two bonded atoms may be printed a cell apart. The minima and saddles are r²SCAN+rVV10's.", "the path's start": "O105 7.33 6.51 16.78; O112 7.95 8.89 17.02; Ta120 7.73 7.62 18.42; Cl121 7.18 5.61 19.68; Cl122 9.89 6.47 18.16; Cl123 5.52 8.22 18.83; Cl124 8.73 8.87 20.06; O125 6.08 7.64 22.22; H126 6.37 6.93 21.65; H127 5.13 7.49 22.32", "saddle 1": "O105 7.37 6.57 16.79; O112 7.94 8.90 16.98; Ta120 7.81 7.68 18.43; Cl121 6.88 5.61 19.43; Cl122 9.84 6.30 18.25; Cl123 5.77 8.60 19.09; Cl124 9.21 9.09 19.62; O125 7.57 7.52 21.68; H126 6.80 6.93 21.65; H127 7.22 8.36 21.99", "saddle 2": "O105 7.41 6.59 16.83; O112 7.96 8.95 16.97; Ta120 7.89 7.70 18.37; Cl121 6.39 4.89 19.27; Cl122 9.79 6.20 18.32; Cl123 5.73 8.29 19.01; Cl124 9.25 9.29 19.47; O125 7.94 6.95 20.49; H126 7.34 6.15 20.44; H127 7.61 7.56 21.15", "saddle 3": "O105 7.34 6.56 16.88; O112 8.00 8.94 16.97; Ta120 7.87 7.72 18.40; Cl121 7.07 3.53 19.66; Cl122 9.78 6.21 18.29; Cl123 5.77 8.55 19.03; Cl124 9.20 9.01 19.78; O125 7.26 6.28 19.81; H126 7.29 5.17 19.76; H127 6.46 6.49 20.30", "the path's end": "O105 7.34 6.54 16.84; O112 7.98 8.92 16.99; Ta120 7.84 7.68 18.40; Cl121 7.80 3.43 19.80; Cl122 9.81 6.28 18.27; Cl123 5.67 8.37 18.98; Cl124 9.03 9.00 19.87; O125 7.28 6.14 19.71; H126 7.57 5.05 19.76; H127 6.43 6.21 20.16"}, "notes_on_the_results": {"doubts": ["The path's start lies 1.13 eV above the adsorbed complex. No path up to it was converged, so a higher saddle may lie there. Or a much easier way may start from that complex.", "By the path's end, Cl121–H126 parted too. The equation doesn't show that, and the energies include it.", "In the adsorbed complex, from which the barrier counts, the gas is bonded to Hf97 and not to the reacting site. It binds there by 1.26 eV in r²SCAN+rVV10, so much of that value may be its release, and not the reaction's own barrier.", "This path's product lies 0.5 eV above the lowest that was found in r²SCAN+rVV10, so the rise to it is this path's alone, and the step's may be far lower."]}, "run_times": ["search for the lowest product with the learned potential PET-MAD and D3(BJ), 2 runs (126 to 127 atoms): 334 to 629 s each on 16 vCPUs (AMD EPYC, Intel Xeon).", "first guesses at the step's saddles with the learned potential PET-MAD and D3(BJ), 2 runs (126 to 127 atoms): 456 to 731 s each on 16 vCPUs (AMD EPYC).", "relaxations with a learned potential, and not DFT, 3 runs (124 to 127 atoms): 25 to 42 s each on one shared H100.", "checks of the proposed structures with the learned potential PET-MAD and D3(BJ), 3 runs (126 to 127 atoms): 35 to 374 s each on 8 vCPUs (AMD EPYC, Intel Xeon).", "r²SCAN+rVV10 relaxation in VASP, with the learned potential PET-MAD choosing the steps, 16 runs (120 to 127 atoms): 458 to 1,143 s each on 32 vCPUs (AMD EPYC, Intel Xeon).", "r²SCAN+rVV10 single point in VASP, after a rough start in RPBE, 23 runs (120 to 127 atoms): 254 to 615 s each on 32 vCPUs (AMD EPYC, Intel Xeon).", "r²SCAN+rVV10 relaxation of a molecule in VASP, with the learned potential PET-MAD choosing the steps, 3 runs (2 to 6 atoms): 56 to 480 s each on 8 vCPUs (AMD EPYC, Intel Xeon).", "r²SCAN+rVV10 single point of a molecule in VASP, after a rough start in RPBE, 3 runs (2 to 6 atoms): 77 to 684 s each on 8 vCPUs (AMD EPYC, Intel Xeon).", "relaxations with the learned potential PET-MAD and D3(BJ), 2 runs (124 to 125 atoms): 103 to 176 s each on 16 vCPUs (AMD EPYC, Intel Xeon).", "search for the step's paths with the learned potential PET-MAD and D3(BJ) (127 atoms): 8,750 s on 16 vCPUs (AMD EPYC).", "searches for saddles and their ends with a learned potential, and not DFT, 3 runs (127 atoms): 25 to 272 s each on one shared H100.", "turning groups about their bonds, with no energies: 2 s on 4 vCPUs (Intel Xeon).", "r²SCAN+rVV10 search for saddles and their ends in VASP, with the learned potential PET-MAD choosing the steps (127 atoms): 36,646 s on 32 vCPUs (Intel Xeon).", "rev-vdW-DF2 single point in VASP, after a rough start in RPBE, 9 runs (124 to 127 atoms): 371 to 893 s each on 16 vCPUs (AMD EPYC, Intel Xeon).", "RPBE single point in VASP, after a rough start in RPBE, 9 runs (124 to 127 atoms): 230 to 499 s each on 16 vCPUs (AMD EPYC, Intel Xeon).", "HSE06-D3(BJ) single point in VASP, after a rough start in RPBE, 9 runs (124 to 127 atoms): 786 to 1,411 s each on 32 vCPUs (AMD EPYC, Intel Xeon).", "rev-vdW-DF2 single point of a molecule in VASP, after a rough start in RPBE, 2 runs (2 to 3 atoms): 31 to 41 s each on 8 vCPUs (AMD EPYC, Intel Xeon).", "RPBE single point of a molecule in VASP, after a rough start in RPBE, 2 runs (2 to 3 atoms): 17 to 21 s each on 8 vCPUs (AMD EPYC, Intel Xeon).", "HSE06-D3(BJ) single point of a molecule in VASP, after a rough start in RPBE, 2 runs (2 to 3 atoms): 19 to 25 s each on 8 vCPUs (AMD EPYC, Intel Xeon).", "r²SCAN+rVV10 force constants by finite differences in VASP, 8 runs (124 to 127 atoms): 3,875 to 7,394 s each on 32 vCPUs (AMD EPYC, Intel Xeon).", "r²SCAN+rVV10 force constants by finite differences in VASP, 2 runs (2 to 3 atoms): 282 to 363 s each on 8 vCPUs (AMD EPYC, Intel Xeon)."]}